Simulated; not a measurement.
{"formula": "Ca7Sn3N2", "space_group": "Cmmm", "property": "optical response and colour of a metal", "method": {"name": "r²SCAN", "program": "dft", "known_error": "In our tests on 21 metals, its reflectance near 633 nm missed the measured one by 4 percentage points in the median, but by 19 to 28 in copper, TiN and AuAl₂, and in an earlier test by 38 in VN."}, "notes": ["The spectrum is that of independent particles, without local fields or spin–orbit coupling. The free electrons' damping isn't calculated, but taken as 0.1 eV. The transitions between bands are smeared by 0.1 eV, and their lifetimes, which would smooth peaks and dips, are left out.", "A reflectance is a flat surface's at normal incidence, and the colour is that of its mirror reflection in daylight. They and ε are means over polarisations. The film is free-standing and has that mean ε, and the sunlight is AM1.5G. The sphere is far smaller than the wavelength, and a value for a range is a mean over photon energy. The dip is the lowest clear local minimum from 390 to 750 nm, and its place is only rough."], "caution": "Some of these results are doubtful; see the notes after them.", "structure": {"cell": {"a": 4.848, "b": 24.102, "c": 4.939}, "sites": [["Ca", "2a", 0, 0, 0], ["Ca", "4i", 0, 0.1976, 0], ["Ca", "4i", 0, 0.4026, 0], ["Ca", "4j", 0, 0.0945, 0.5], ["Sn", "2c", 0.5, 0, 0.5], ["Sn", "4j", 0, 0.2911, 0.5], ["N", "4i", 0, 0.1035, 0]], "relaxed_in": "r²SCAN", "starting_structure": "a calculated one from the Alexandria database"}, "values": {"unscreened_plasma_energy_of_free_electrons_eV": null, "polarisation_of_plasmon_and_onset": "none, as they are those of the mean ε", "lowest_plasmon_eV": null, "interband_onset_eV": null, "reflectance_percent": {"450 nm": 40, "550 nm": 39, "633 nm": 38, "650 nm": 36}, "permittivity_at_633_nm": {"ε1": 11, "ε2": 10}, "dip_in_reflectance": {"wavelength_nm": 690, "reflectance_percent": 34}, "interband_ε2": {"0.5 eV": 13, "0.75 eV": 5.5, "1 eV": 5.4, "1.25 eV": 7.7, "1.5 eV": 16, "2 eV": 11, "3 eV": 12, "5 eV": 5.4}, "colour_CIELAB": {"L*": 69, "a*": -1, "b*": -1, "C*": 1}, "sunlight_absorbed_by_an_opaque_piece_percent": 62, "daylight_through_a_10_nm_film_percent": 34, "width_of_hyperbolic_range_eV": 0.0, "absorption_of_a_small_sphere_in_water_um2_per_um3": {"400 to 700 nm": 12, "700 to 1350 nm": 3.9}, "mean_interband_ε2_from_800_to_2500_nm": 8.1}, "ground_state": {"method": "r²SCAN", "program": "dft", "energy_above_hull_meV_per_atom": 0, "magnetic_order": "none"}, "notes_on_the_results": {"notes": ["In this method it is a semimetal, whose few free carriers depend on how the Fermi level is smeared. Their plasma energy comes out about 1.4 eV (1.9 along a, 0.5 along b and 1.4 along c), which is too rough to count as a value, and the plasmon gets none either.", "Up to 8 eV, the mean ε₂ of the transitions between bands has local peaks of 16 at 0.4 eV, 16 at 1.5 eV, 13 at 2.2 eV and 12 at 3.6 eV. It is already over 1 at 0.3 eV, the lowest energy that is looked at, so no onset is given.", "At 633 nm, depending on the polarisation, it reflects 42% along a, 39% along b and 33% along c, a contrast of 9 points.", "Between 0.5 and 5 eV, a small sphere of it in water absorbs with its most prominent peak at 1.69 eV, where its cross-section for each volume is 8.2 μm² per μm³ and ε is 3.5 + 12i for the polarisation that absorbs most. By 5 eV that cross-section has risen further, to 97. The sphere's plasmon needs ε₁ near −3.5 and a small ε₂.", "From 3.62 eV to 4.48 eV, ε₁ is negative for one polarisation and positive for another, and that is the widest of several such stretches. But to count as hyperbolic it has to be larger in size than ε₂ in both, and no such range is 0.05 eV wide. Within that stretch it comes nearest at 3.84 eV, where ε is −3.2 + 9.6i along a, 4.8 + 14i along b and 1.6 + 11i along c."]}, "run_times": {"this_property": ["r²SCAN single point with independent-particle optics (12 atoms, 243 k-points, 178 bands, k·p interpolation between the k-points): 2.2 min on 4 vCPUs (AMD EPYC)."]}}